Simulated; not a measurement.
{"material": "amorphous Ta₅₂Y₄₈ oxide", "family": "amorphous high-κ oxides", "design": {"base": "Y", "second": "Ta", "second_percent": 52, "third": null, "third_percent": 0, "fourth": null, "fourth_percent": 0, "nitrogen": 0}, "nominal_atomic_percent": {"O": 66.89, "Ta": 17.22, "Y": 15.89}, "method": "One cell of this glass, which learned potentials quenched from the melt and DFT then relaxed. One cell's values scatter about the glass's. Springs kept the hot anions from pairing. So fast a quench leaves more disorder than a real glass has, and the composition may really crystallise or unmix. VASP then calculated the cells in r²SCAN+rVV10 at one k-point, without spin. A cell counts as relaxed if no force is over 0.15 eV/Å. A learned potential proposes how the ions follow a strain or a field, and directions in which it slides are pinned. That can leave one cell's modulus a fifth too high. The moduli are Voigt's averages, an upper bound. Neighbours are counted within 1.32 times the cation's usual distance to its three nearest anions, and their means are over the cations. The mean bond length averages each kind of bond's median. The formation energy is from the elements' crystals and molecules, whose runs had their own cutoff and k-meshes, with no correction. The electrons' responses are plain r²SCAN's. The spectrum is of independent electrons on a finer mesh, with the empty bands raised by HSE06's shift. Tauc's line is fitted where α is 30,000 to 200,000 per cm, and no gap is given where it ends well below the cells' lowest transitions. The index is at 633 nm, from ε∞ in a finite field, with that spectrum's dispersion.", "check_against_measurements": {"summary": "Against measurements on dense films and bulk glasses of oxides and oxynitrides, this method's mean error, and its root-mean-square error in a change, were: density 1% low and 5% (45 cases); Young's modulus 18% low and 21% (29 cases); index 1% high and 3% (34 cases); dielectric constant κ 3% low and 37% (76 cases); Tauc gap 13% low and 23% (31 cases, and 1 with no value). Over amorphous materials of all sorts, they were 1% high and 2% for 50 bond lengths, and 1% high and 13% for 53 coordination numbers. No formation energy or thermal conductivity was compared.", "properties": {"density": {"bar": "met", "least_change_taken_as_resolved": "12%"}, "Young's modulus": {"bar": "missed, with an error in a change of 21% (23% among films), against a bar of 11% and 64% for predicting no change", "least_change_taken_as_resolved": "26%"}, "refractive index": {"bar": "missed, with an error in a change of 4.1% among films, against a bar of 3.5% and 19% for predicting no change", "least_change_taken_as_resolved": "7%"}, "dielectric constant κ": {"bar": "missed, with an error in a change of 37% (45% among films), against a bar of 15% and 90% for predicting no change", "least_change_taken_as_resolved": "57%"}, "Tauc gap": {"bar": "missed, with an error in a change of 23%, against a bar of 9% and 39% for predicting no change", "least_change_taken_as_resolved": "26%"}, "mean bond length": {"bar": "missed, with an error in a change of 2.7% among films, against a bar of 2% and 22% for predicting no change", "least_change_taken_as_resolved": "4%"}, "mean coordination number": {"bar": "missed, with an error in a change of 13% (15% among films), against a bar of 10% and 69% for predicting no change", "least_change_taken_as_resolved": "17%"}}}, "atoms_in_the_cell": {"O": 69, "Ta": 18, "Y": 16}, "density_g_per_cm3": 6.963, "youngs_modulus_gpa": 113.584, "mean_coordination": 6.265, "mean_bond_length_angstrom": 2.151, "formation_energy_ev_per_atom": -3.426, "static_dielectric_constant": 20.15, "refractive_index": 2.061, "tauc_gap_ev": 5.033, "bulk_modulus_gpa": 101.785, "shear_modulus_gpa": 43.22, "electronic_dielectric_constant": 4.101, "hse06_gap_between_levels_at_gamma_ev": 5.011, "failures": [], "structure_from_the_learned_potential": {"cubic_cell_side_angstrom": 11.154, "positions_angstrom": {"O": [[3.396, 11.06, 2.363], [2.973, 8.614, 0.731], [3.455, 0.139, 10.613], [5.341, 7.162, 0.89], [9.463, 5.015, 0.637], [5.152, 5.574, 4.912], [9.233, 2.338, 1.813], [1.364, 2.134, 0.017], [3.849, 8.644, 4.945], [10.47, 3.893, 9.255], [1.473, 2.28, 3.325], [10.538, 8.619, 5.799], [1.94, 10.433, 5.048], [5.204, 5.584, 7.821], [4.18, 3.223, 9.58], [9.956, 0.374, 10.907], [6.196, 1.81, 1.713], [0.273, 10.29, 7.588], [10.904, 8.365, 1.767], [3.425, 0.74, 6.386], [2.089, 8.286, 6.682], [2.467, 5.225, 7.177], [5.683, 11.11, 4.111], [9.376, 6.174, 3.583], [7.846, 9.069, 5.045], [5.924, 10.011, 1.665], [11.057, 1.243, 5.6], [2.716, 4.404, 4.386], [0.639, 0.185, 1.936], [6.473, 5.073, 10.534], [8.026, 10.21, 7.223], [10.48, 10.384, 3.963], [6.127, 7.671, 3.156], [7.324, 2.587, 10.396], [6.994, 8.687, 10.499], [3.582, 2.211, 1.413], [8.959, 10.276, 1.831], [0.669, 6.155, 4.941], [0.48, 6.377, 0.017], [9.698, 8.448, 8.157], [1.781, 4.569, 9.604], [7.184, 3.659, 7.857], [7.579, 0.077, 9.729], [4.088, 4.783, 1.753], [8.424, 7.561, 1.516], [8.858, 6.648, 9.877], [4.444, 3.266, 6.692], [1.236, 10.433, 10.917], [7.235, 3.805, 5.198], [0.209, 6.299, 7.775], [5.442, 0.905, 8.706], [4.179, 2.367, 3.916], [4.506, 8.666, 9.589], [9.008, 1.566, 8.121], [8.392, 0.77, 4.629], [5.374, 10.057, 6.556], [8.881, 6.432, 6.197], [1.478, 4.678, 1.781], [1.676, 2.747, 7.601], [10.446, 4.073, 6.615], [3.451, 6.871, 2.997], [3.785, 6.055, 10.031], [6.886, 1.322, 6.618], [9.91, 3.661, 4.221], [6.512, 4.77, 2.334], [3.078, 10.239, 8.242], [6.91, 7.845, 7.785], [1.483, 8.321, 9.323], [10.09, 8.911, 10.577]], "Ta": [[3.446, 9.955, 6.335], [5.28, 6.0, 3.022], [3.588, 4.784, 8.691], [0.194, 10.495, 5.619], [7.065, 10.922, 5.521], [10.646, 10.096, 0.875], [5.895, 4.325, 6.395], [8.417, 8.206, 6.772], [2.166, 0.736, 0.846], [2.69, 3.608, 2.708], [0.649, 4.357, 7.994], [6.725, 8.404, 1.147], [0.479, 8.142, 7.716], [2.844, 9.406, 10.137], [7.165, 1.718, 8.665], [9.899, 7.088, 0.192], [10.181, 5.423, 5.124], [4.86, 1.075, 2.807]], "Y": [[6.114, 9.9, 8.691], [2.644, 6.437, 0.806], [8.372, 4.558, 9.728], [0.255, 4.041, 0.074], [2.813, 6.558, 5.274], [8.604, 4.326, 2.532], [5.421, 3.524, 0.38], [3.341, 1.335, 8.565], [9.634, 10.649, 8.936], [8.014, 0.852, 0.727], [10.485, 1.415, 3.343], [2.38, 2.389, 5.505], [5.875, 6.88, 9.645], [4.144, 9.004, 2.82], [9.448, 8.495, 3.46], [8.858, 2.475, 6.062]]}}, "structure_relaxed_by_dft": {"cubic_cell_side_angstrom": 11.131, "positions_angstrom": {"O": [[3.303, 11.045, 2.33], [2.966, 8.523, 0.741], [3.418, 0.043, 10.608], [5.505, 7.24, 0.991], [9.438, 4.941, 0.629], [5.273, 5.728, 4.845], [9.236, 2.282, 1.811], [1.433, 2.049, 10.894], [3.762, 8.694, 4.884], [10.481, 3.874, 9.234], [1.541, 2.3, 3.442], [10.443, 8.585, 5.766], [1.872, 10.514, 5.08], [5.247, 5.607, 7.84], [4.202, 3.241, 9.49], [9.864, 0.31, 10.934], [6.213, 1.895, 1.716], [0.238, 10.233, 7.557], [10.845, 8.312, 1.81], [3.44, 0.766, 6.458], [2.056, 8.287, 6.639], [2.516, 5.228, 7.167], [5.6, 11.066, 4.124], [9.356, 6.113, 3.6], [7.795, 9.024, 5.056], [5.83, 10.235, 1.644], [10.784, 1.161, 5.651], [2.865, 4.463, 4.344], [0.534, 0.305, 1.853], [6.495, 5.033, 10.523], [8.008, 10.171, 7.204], [10.449, 10.342, 3.834], [6.181, 7.879, 3.167], [7.291, 2.577, 10.374], [7.0, 8.796, 10.575], [3.56, 2.181, 1.345], [8.636, 9.981, 1.707], [0.695, 6.102, 4.921], [0.441, 6.308, 0.063], [9.672, 8.402, 8.158], [1.8, 4.608, 9.596], [7.199, 3.649, 7.805], [7.508, 0.09, 9.678], [4.116, 4.806, 1.744], [8.394, 7.413, 1.536], [8.754, 6.605, 9.867], [4.589, 3.357, 6.451], [1.193, 10.286, 10.982], [7.355, 3.9, 5.15], [0.201, 6.27, 7.711], [5.349, 0.912, 8.714], [4.231, 2.32, 3.818], [4.508, 8.61, 9.608], [8.95, 1.554, 8.142], [8.297, 0.748, 4.574], [5.327, 9.999, 6.55], [8.829, 6.391, 6.201], [1.505, 4.536, 1.754], [1.728, 2.756, 7.577], [10.438, 4.028, 6.619], [3.487, 6.878, 2.963], [3.849, 6.058, 10.12], [6.838, 1.28, 6.62], [9.954, 3.626, 4.208], [6.528, 4.823, 2.299], [3.042, 10.171, 8.245], [6.875, 7.838, 7.838], [1.476, 8.217, 9.304], [10.07, 8.843, 10.586]], "Ta": [[3.394, 9.968, 6.322], [5.362, 6.148, 2.89], [3.636, 4.856, 8.715], [0.097, 10.453, 5.573], [7.013, 10.866, 5.493], [10.581, 10.014, 0.909], [5.984, 4.489, 6.294], [8.363, 8.17, 6.789], [2.125, 0.71, 0.815], [2.793, 3.566, 2.711], [0.686, 4.361, 7.973], [6.884, 8.652, 1.276], [0.468, 8.126, 7.705], [2.839, 9.307, 10.126], [7.072, 1.737, 8.617], [9.818, 6.995, 0.214], [10.177, 5.373, 5.142], [4.89, 0.991, 2.701]], "Y": [[6.041, 9.892, 8.675], [2.579, 6.361, 0.823], [8.367, 4.489, 9.67], [0.255, 3.944, 0.072], [2.86, 6.568, 5.229], [8.572, 4.263, 2.555], [5.409, 3.54, 0.364], [3.22, 1.311, 8.656], [9.566, 10.626, 8.917], [7.932, 0.857, 0.698], [10.524, 1.493, 3.381], [2.631, 2.511, 5.535], [5.981, 6.909, 9.795], [4.098, 9.015, 2.761], [9.397, 8.389, 3.511], [8.826, 2.434, 6.078]]}}, "run_times": ["melt and quench on the learned potential PET-MAD-S 1.6 (with VASP's single points, to correct its pressure), 6 runs (102 to 103 atoms): 6,315 to 9,760 s each on 4 vCPUs (AMD EPYC).", "r²SCAN+rVV10 relaxation in VASP, 6 runs (102 to 103 atoms): 449 to 1,371 s each on 16 vCPUs (AMD EPYC, Intel Xeon).", "r²SCAN response to a field in VASP, 4 runs (102 to 103 atoms): 1,444 to 2,786 s each on 16 vCPUs (AMD EPYC, Intel Xeon).", "r²SCAN+rVV10 force constants in VASP, 4 runs (102 to 103 atoms): 737 to 993 s each on 16 vCPUs (AMD EPYC, Intel Xeon).", "r²SCAN+rVV10 elastic constants in VASP, 6 runs (102 to 103 atoms): 1,051 to 1,354 s each on 16 vCPUs (AMD EPYC, Intel Xeon).", "HSE06 levels in VASP, 4 runs (102 to 103 atoms): 254 to 581 s each on 16 vCPUs (AMD EPYC, Intel Xeon).", "r²SCAN optical spectrum in VASP, 4 runs (102 to 103 atoms): 654 to 1,527 s each on 16 vCPUs (AMD EPYC, Intel Xeon)."]}